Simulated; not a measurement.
{"what": "The passage of one Nb atom through monolayer 1H-MoSe₂ with O in place of one Se of the upper face.", "series": ["Metals through monolayer 1H-MoSe₂ with O in place of one Se of the upper face (the metal changes)", "Nb through openings in monolayer 1H-MoSe₂ (the opening changes)", "Nb through sheets with O in place of one chalcogen of the upper face (the sheet changes)"], "method": "Plane-wave PAW DFT in our DFT code, with a smooth cutoff about 540 eV, Gaussian smearing of 0.01 eV, a dipole correction and a search for lower electronic states at each minimum and top. Structures, and every value that names no other method, are from r²SCAN+rVV10 on Γ alone, at its own lattice constant. The values of HSE06+rVV10, rev-vdW-DF2, RPBE are single points at those structures, and not their own minima or saddles. HSE06's rVV10 has our DFT code's own fitted damping. RPBE has no dispersion. VASP 6.6.1 repeated r²SCAN+rVV10's single points with its own PAW datasets, at 600 eV. Each value under energies includes the change that r²SCAN+rVV10 gave on a Γ-centred 3×3 k-mesh. The periodic cell is neutral, with one guest, and the sheet free-standing, with no substrate, metal film or field. Energies are static, with no zero-point or thermal terms, and with collinear spin and no spin–orbit coupling.", "search": "The learned potential PET-MAD-S 1.6 proposed the structures: it dropped the atom on up to ten spots of each face (or of one, where they're alike) and put it at 16 random places in the sheet, all within 2.5 Å of the defect's middle, and relaxed 14 ways through, of which 1 had its minima relaxed in DFT. The minima and tops given here were then relaxed in r²SCAN+rVV10, with every atom free and the cell fixed, the tops by a climbing elastic band. The atom was also dropped into the widest channel in r²SCAN+rVV10 itself. The path is the lowest over all those hops, which may be joined through copies by symmetry. Hops that looked far lower than the highest weren't climbed. No search was made for a path on which one of the sheet's atoms goes on in the guest's place, so a lower route may exist.", "lab_check": "The barriers are unchecked, as we found no measured one for a metal's passage through a known opening. Against related measurements, mostly on supported sheets or bulk crystals, r²SCAN+rVV10 missed two of our marks. Taking a top under the free atom's energy plus 0.3 eV as passable, it gave 4 of 5 reported outcomes (3 of them inferred with DFT's help), but not the only one that was blocked, Au at bilayer silica. For K on graphene it gave a binding 46% (0.46 eV) stronger, and a height just over 7% lower, than those on graphite, against marks of 25% and 7%. It met our marks on 6 bond lengths in graphene's holes (1.2% off on average; 4 are EXAFS fits of N-doped carbon powders) and on adatoms' sites and magnetism (5 of 6 right, but not Co's site).", "known_errors": "The search can miss a lower path or minimum. A second one, with other random starts and twice the effort, moved 5 of 58 random cases' barriers by over 0.1 eV: one down by 0.4 eV (53%), and four up by 8 to 14%. Another learned potential led DFT to a barrier over 0.1 eV lower in 2 of 27 (by 4 to 5%), and to such a deeper minimum in 1 of 28 (by 7% of its binding). Cells about twice as large moved 10 barriers by 0.05 eV on average (1.5% of their mean, but 45% of the smallest), and their binding energies by up to 7%, though the cases that depend most on the k-mesh weren't among them. In 4 cases VASP, on the same structures, differed by up to 0.02 eV in the barrier (at most 8%) and up to 0.13 eV in the binding energy (29% of that one).", "definitions": "A minimum counts if the guest has pulled none of the sheet's atoms from its place and lies within 3.3 Å of the defect's axis, or else only where no other was found. A landing is the lowest such one that an atom dropped from that side relaxed into, which can lie within the sheet, or at which the proposed paths stopped at over 2.2 Å from the middle on that side, if the way from there has the same top. A barrier is the path's top over that landing, so it leaves out the energy to get away again afterwards. The binding energy is the free atom's and the empty sheet's, less that of the deepest minimum that counts, which needn't lie on the path. A height is over the sheet's middle plane, as that lies about the atom. The solid metal is bcc Nb.", "empty_sheet": {"cell": "Mo27Se53O1", "unstrained_lattice_constant_A": 3.304, "faces_are_alike": false, "widest_straight_channel_radius_to_the_nuclei_A": 1.83, "cell_moment_muB": {"r²SCAN+rVV10": 0.0, "HSE06+rVV10": 0.0, "rev-vdW-DF2": 0.0, "RPBE": 0.0, "r²SCAN+rVV10 in VASP": 0.0}, "highest_filled_and_lowest_empty_level_from_the_upper_vacuum_eV": {"r²SCAN+rVV10": [-5.63, -4.09], "HSE06+rVV10": [-5.86, -3.95]}, "about": "This is the lowest form that was found from starts near the plain cut. One whose atoms have hopped to other sites could be lower.", "largest_move_as_the_opening_relaxed_A": 0.25}, "free_atom_moment_muB": {"r²SCAN+rVV10": 5.0, "HSE06+rVV10": 5.0, "rev-vdW-DF2": 5.0, "RPBE": 5.0, "r²SCAN+rVV10 in VASP": 5.0}, "outcome": "A trap lies on the path, out of which the atom has to climb about 2.1 eV in r²SCAN+rVV10, more than the barrier from above. On the way from below the atom meets a trap, out of which it has to climb about 1.6 eV in r²SCAN+rVV10, more than the barrier from that side. The highest hop stays outside the sheet, on one face, so the crossing itself is easier than the barrier. In r²SCAN+rVV10 the cell's moment is 3 μB at the upper landing and 1 at the top, so the barrier assumes that the spin changes freely on the way. In its deepest minimum the guest has taken the site of one Mo, which it has pushed 2.0 Å away. That minimum still counts, as that atom keeps at least half of its bonds.", "energies": {"barrier_from_above_eV": {"r²SCAN+rVV10": 1.17, "HSE06+rVV10": 1.24, "rev-vdW-DF2": 0.96, "RPBE": 0.85}, "barrier_from_below_eV": {"r²SCAN+rVV10": 0.43, "HSE06+rVV10": 0.43, "rev-vdW-DF2": 0.16, "RPBE": 0.28}, "binding_energy_eV": {"r²SCAN+rVV10": 3.73, "HSE06+rVV10": 4.06, "rev-vdW-DF2": 4.22, "RPBE": 3.19, "r²SCAN+rVV10 in VASP": 3.68}, "top_over_the_free_atom_eV": {"r²SCAN+rVV10": -1.81, "HSE06+rVV10": -1.87, "rev-vdW-DF2": -2.33, "RPBE": -1.47}, "top_over_the_deepest_minimum_eV": {"r²SCAN+rVV10": 1.91, "HSE06+rVV10": 2.19, "rev-vdW-DF2": 1.89, "RPBE": 1.72}, "deepest_minimum_over_the_solid_metal_eV": {"r²SCAN+rVV10": 3.04}, "top_over_the_solid_metal_eV": {"r²SCAN+rVV10": 4.95}, "deepest_minimum_over_an_adatom_on_the_perfect_sheet_eV": {"r²SCAN+rVV10": -1.53, "HSE06+rVV10": -1.79, "rev-vdW-DF2": -1.75, "RPBE": -1.49}, "top_over_an_adatom_on_the_perfect_sheet_eV": {"r²SCAN+rVV10": 0.38, "HSE06+rVV10": 0.4, "rev-vdW-DF2": 0.13, "RPBE": 0.23}}, "agreement": {"barrier_from_above": "The 4 functionals span 0.39 eV (33% of r²SCAN+rVV10's value), and agree on the sign.", "binding_energy": "The 4 functionals span 1.03 eV (28% of r²SCAN+rVV10's value), and agree on the sign.", "top_over_the_free_atom": "The 4 functionals span 0.86 eV (48% of r²SCAN+rVV10's value), and agree on the sign."}, "landing_from_above": {"height_A": 2.38, "nearest_neighbours_A": {"O": [2.05], "Se": [2.42, 2.66, 2.83], "Mo": [2.69, 3.33]}, "guest_hirshfeld_moment_muB": 1.71, "guest_bader_charge_e": 1.21, "sheet_bonds_opened": ["Mo–Se from 2.54 to 3.43 Å"], "largest_move_of_a_sheet_atom_A": 0.73, "cell_moment_muB": {"r²SCAN+rVV10": 3.0, "HSE06+rVV10": 3.0, "rev-vdW-DF2": 3.0, "RPBE": 3.0}, "highest_filled_and_lowest_empty_level_from_the_upper_vacuum_eV": {"r²SCAN+rVV10": [-4.35, -3.94], "HSE06+rVV10": [-4.6, -3.8]}}, "landing_from_below": {"height_A": -3.09, "nearest_neighbours_A": {"Se": [2.49, 2.5, 2.5], "Mo": [3.06]}, "guest_hirshfeld_moment_muB": 2.76, "guest_bader_charge_e": 0.95, "largest_move_of_a_sheet_atom_A": 0.25, "cell_moment_muB": {"r²SCAN+rVV10": 5.0, "HSE06+rVV10": 5.0, "rev-vdW-DF2": 5.0, "RPBE": 5.0, "r²SCAN+rVV10 in VASP": 5.0}, "highest_filled_and_lowest_empty_level_from_the_upper_vacuum_eV": {"r²SCAN+rVV10": [-4.76, -4.12], "HSE06+rVV10": [-4.99, -3.99]}}, "deepest_minimum": {"height_A": 0.49, "nearest_neighbours_A": {"O": [1.98], "Se": [2.52, 2.58, 2.58, 2.68], "Mo": [2.55, 2.86, 3.03, 3.2]}, "guest_hirshfeld_moment_muB": 0.1, "guest_bader_charge_e": 1.53, "sheet_bonds_opened": ["Mo–Se from 2.53 to 4.08 Å", "Mo–O from 2.06 to 3.58 Å", "Mo–Se from 2.54 to 4.71 Å", "Mo–Se from 2.52 to 3.52 Å"], "sheet_bonds_made": ["Mo–Se from 4.08 to 2.55 Å"], "largest_move_of_a_sheet_atom_A": 1.96, "cell_moment_muB": {"r²SCAN+rVV10": 1.0, "HSE06+rVV10": 1.0, "rev-vdW-DF2": 1.0, "RPBE": 1.0, "r²SCAN+rVV10 in VASP": 1.0}, "highest_filled_and_lowest_empty_level_from_the_upper_vacuum_eV": {"r²SCAN+rVV10": [-5.16, -4.62], "HSE06+rVV10": [-5.48, -4.46]}}, "top_of_the_path": {"height_A": -2.55, "nearest_neighbours_A": {"Se": [2.34, 2.52, 2.52], "Mo": [2.66]}, "guest_hirshfeld_moment_muB": 1.4, "guest_bader_charge_e": 1.05, "sheet_bonds_opened": ["Mo–Se from 2.54 to 3.74 Å"], "largest_move_of_a_sheet_atom_A": 1.11, "cell_moment_muB": {"r²SCAN+rVV10": 1.0, "HSE06+rVV10": 1.0, "rev-vdW-DF2": 1.0, "RPBE": 1.0}, "highest_filled_and_lowest_empty_level_from_the_upper_vacuum_eV": {"r²SCAN+rVV10": [-4.65, -4.26], "HSE06+rVV10": [-4.98, -4.11]}, "energy_of_bending_the_sheet_alone_eV": 3.06}, "lower_minimum_with_an_atom_of_the_sheet_out_of_its_place": {"under_the_deepest_that_counts_eV": 0.2, "height_A": -2.16, "from_the_axis_A": 0.75, "nearest_neighbours_A": {"Se": [2.32, 2.67, 2.67], "Mo": [2.68, 2.68, 3.2]}, "sheet_bonds_opened": ["Mo–Se from 2.54 to 4.07 Å", "Mo–Se from 2.54 to 4.58 Å", "Mo–Se from 2.54 to 4.58 Å"]}, "path": {"about": "From above to below, in r²SCAN+rVV10, without the finer mesh. Energies count from the landing from above, and the images' include the smearing's entropy.", "steps": [{"minimum_eV": 0.0, "height_A": 2.38, "nearest_neighbours_A": {"O": [2.05], "Se": [2.42, 2.66, 2.83], "Mo": [2.69, 3.33]}}, {"hop": "climbed", "top_eV": 0.19, "images_height_A": [2.38, 1.99, 1.28, 1.11, 1.01, 0.8, 0.71, 0.49], "images_eV": [0.0, 0.19, -0.01, -0.2, -0.03, -0.01, -0.41, -0.77], "images_cell_moment_muB": [3.0, 3.0, 1.0, 1.0, 1.0, 1.0, 1.0, 1.0], "its_dips_relaxed": [{"minimum_eV": -0.2, "height_A": 1.1, "nearest_neighbours_A": {"O": [2.04], "Se": [2.47, 2.6, 2.67, 2.73], "Mo": [2.51, 2.78, 2.91]}}]}, {"minimum_eV": -0.77, "height_A": 0.49, "nearest_neighbours_A": {"O": [1.98], "Se": [2.52, 2.58, 2.58, 2.68], "Mo": [2.55, 2.86, 3.03, 3.2]}}, {"hop": "climbed", "top_eV": 0.05, "images_height_A": [0.49, 0.71, 0.86, 1.04, 1.09, 0.58, 0.01], "images_eV": [-0.77, -0.42, -0.13, -0.04, -0.13, 0.05, -0.09], "images_cell_moment_muB": [1.0, 1.0, 1.0, 1.0, 1.0, 1.0, 1.0], "its_dips_relaxed": [{"minimum_eV": -0.15, "height_A": 1.08, "nearest_neighbours_A": {"O": [2.07], "Mo": [2.45, 2.79, 3.02], "Se": [2.47, 2.57, 2.7, 2.8]}}]}, {"minimum_eV": -0.09, "height_A": 0.01, "nearest_neighbours_A": {"O": [2.2], "Se": [2.51, 2.54, 2.69, 2.72, 2.74], "Mo": [2.56, 2.57, 2.63]}}, {"hop": "climbed", "top_eV": 0.59, "images_height_A": [0.01, -0.06, -0.17, -0.38, -0.71], "images_eV": [-0.09, 0.04, 0.59, 0.21, -0.03], "images_cell_moment_muB": [1.0, 1.0, 1.0, 1.0, 1.0]}, {"minimum_eV": -0.03, "height_A": -0.71, "nearest_neighbours_A": {"O": [2.34], "Se": [2.49, 2.49, 2.72, 2.81, 2.85], "Mo": [2.52, 2.66, 2.73]}}, {"hop": "climbed", "top_eV": 0.51, "images_height_A": [-0.71, -0.94, -1.19, -1.61, -1.83, -1.81, -2.04, -2.16], "images_eV": [-0.03, 0.16, 0.36, 0.34, 0.51, 0.15, -0.32, -0.96], "images_cell_moment_muB": [1.0, 1.0, 1.0, 1.0, 1.0, 1.0, 1.0, 1.0]}, {"minimum_eV": -0.96, "height_A": -2.16, "nearest_neighbours_A": {"Se": [2.32, 2.67, 2.67], "Mo": [2.68, 2.68, 3.2]}}, {"hop": "climbed", "top_eV": 1.16, "images_height_A": [-2.16, -2.17, -2.32, -2.38, -2.55, -2.83, -3.09], "images_eV": [-0.96, -0.81, 0.1, 0.86, 1.16, 0.98, 0.76], "images_cell_moment_muB": [1.0, 1.0, 1.0, 1.0, 1.0, 3.0, 5.0]}, {"minimum_eV": 0.76, "height_A": -3.09, "nearest_neighbours_A": {"Se": [2.49, 2.5, 2.5], "Mo": [3.06]}}], "crosses_this_far_from_the_axis_A": 1.8}, "structures": {"about": "Cartesian positions in Å, from r²SCAN+rVV10, of the guest and of 24 of the sheet's atoms about its way.", "cell": [[14.866, 8.583, 0.0], [-14.866, 8.583, 0.0], [0.0, 0.0, 17.0]], "empty": ["Mo 3.28 -1.89 -0.03", "Mo 1.55 0.89 -0.09", "Se 3.20 0.01 1.62", "Se 3.30 0.01 -1.68", "Mo -1.55 0.89 -0.10", "O 0.00 0.00 0.93", "Se 0.00 0.00 -1.90", "Se -1.61 2.77 1.62", "Se -1.66 2.85 -1.68", "Mo 0.00 3.79 -0.03", "Se 1.61 2.77 1.62", "Se 1.66 2.85 -1.68", "Mo -1.63 -4.75 0.00", "Se 0.00 -5.70 1.67", "Se 0.00 -5.73 -1.65", "Mo -3.28 -1.90 -0.03", "Se -1.59 -2.78 1.62", "Se -1.64 -2.86 -1.68", "Mo 1.63 -4.75 0.00", "Mo 0.00 -1.78 -0.10", "Se 1.59 -2.78 1.62", "Se 1.64 -2.86 -1.68", "Se -3.20 0.01 1.62", "Se -3.30 0.01 -1.68"], "landing_from_above": ["Nb -0.72 -1.15 2.32", "Mo 3.28 -1.88 -0.06", "Mo 1.63 0.97 -0.17", "Se 3.23 0.04 1.56", "Se 3.34 0.01 -1.75", "Mo -1.53 0.97 -0.12", "O 0.08 0.11 0.91", "Se 0.02 0.10 -1.96", "Se -1.58 2.83 1.60", "Se -1.68 2.88 -1.73", "Mo 0.01 3.82 -0.08", "Se 1.63 2.81 1.56", "Se 1.69 2.91 -1.76", "Mo -1.66 -4.82 0.09", "Se 0.01 -5.75 1.72", "Se -0.02 -5.72 -1.60", "Mo -3.28 -1.96 0.14", "Se -1.97 -3.20 2.08", "Se -1.64 -2.87 -1.54", "Mo 1.61 -4.74 0.05", "Mo 0.08 -1.66 -0.20", "Se 1.54 -2.70 1.63", "Se 1.66 -2.91 -1.71", "Se -3.06 0.00 1.79", "Se -3.29 -0.06 -1.59"], "landing_from_below": ["Nb 0.00 -2.00 -3.28", "Mo 3.31 -1.87 -0.05", "Mo 1.56 0.90 -0.12", "Se 3.20 0.01 1.61", "Se 3.32 0.03 -1.70", "Mo -1.56 0.90 -0.12", "O 0.00 -0.02 0.83", "Se 0.00 0.19 -2.08", "Se -1.61 2.76 1.62", "Se -1.68 2.89 -1.68", "Mo 0.00 3.79 -0.02", "Se 1.61 2.76 1.62", "Se 1.68 2.89 -1.68", "Mo -1.63 -4.79 -0.01", "Se 0.00 -5.70 1.67", "Se 0.00 -5.76 -1.66", "Mo -3.31 -1.87 -0.05", "Se -1.56 -2.76 1.52", "Se -1.78 -2.94 -1.80", "Mo 1.63 -4.79 -0.01", "Mo 0.00 -1.77 -0.23", "Se 1.56 -2.76 1.52", "Se 1.77 -2.94 -1.80", "Se -3.19 0.01 1.61", "Se -3.32 0.03 -1.70"], "deepest_minimum": ["Nb -0.44 -1.54 0.27", "Mo 3.74 -1.81 0.16", "Mo 1.49 0.99 -0.06", "Se 3.19 0.09 1.72", "Se 3.23 0.01 -1.69", "Mo -1.65 1.03 -0.05", "O -0.13 0.24 1.06", "Se -0.04 0.01 -1.89", "Se -1.66 2.85 1.67", "Se -1.71 2.91 -1.69", "Mo -0.04 3.82 -0.01", "Se 1.57 2.82 1.67", "Se 1.63 2.88 -1.68", "Mo -1.70 -4.78 0.03", "Se 0.05 -5.66 1.58", "Se -0.15 -5.78 -1.71", "Mo -3.44 -1.91 0.10", "Se -1.82 -2.92 1.85", "Se -1.76 -2.81 -1.55", "Mo 1.62 -4.79 -0.23", "Mo 1.62 -1.91 -1.20", "Se 1.65 -2.73 1.21", "Se 1.57 -3.58 -2.81", "Se -3.27 0.05 1.68", "Se -3.37 0.00 -1.60"], "top_of_the_path": ["Nb -0.02 -1.53 -2.80", "Mo 3.32 -1.89 -0.08", "Mo 1.58 0.91 -0.23", "Se 3.15 0.02 1.54", "Se 3.34 0.02 -1.76", "Mo -1.58 0.90 -0.21", "O 0.00 -0.06 0.57", "Se 0.04 0.80 -2.67", "Se -1.61 2.72 1.57", "Se -1.73 2.94 -1.69", "Mo 0.00 3.81 -0.05", "Se 1.61 2.72 1.56", "Se 1.74 2.96 -1.69", "Mo -1.64 -4.80 0.04", "Se 0.00 -5.71 1.72", "Se 0.00 -5.78 -1.62", "Mo -3.33 -1.89 -0.07", "Se -1.63 -2.78 1.60", "Se -1.78 -2.98 -1.73", "Mo 1.64 -4.80 0.03", "Mo 0.00 -1.97 -0.17", "Se 1.64 -2.78 1.60", "Se 1.76 -2.97 -1.74", "Se -3.16 0.01 1.55", "Se -3.34 0.02 -1.76"]}, "run_times": ["relaxation with r²SCAN+rVV10 in our DFT code (3 atoms): 7 s on 8 vCPUs (AMD EPYC).", "starting structures, relaxed by the learned potential PET-MAD-S 1.6 (81 atoms): 52 s on 4 vCPUs (AMD EPYC).", "r²SCAN+rVV10 relaxations in our DFT code, with searches for lower electronic states, 17 runs (81 to 82 atoms): 172 to 1,980 s each on 16 vCPUs (AMD EPYC, AMD EPYC 9755, Intel Xeon).", "a search for resting places and paths, by the learned potential PET-MAD-S 1.6 (82 atoms): 1,224 s on 8 vCPUs (Intel Xeon).", "r²SCAN+rVV10 climbing elastic band in our DFT code, with a search for lower electronic states at its top, 5 runs (82 atoms): 2,277 to 6,555 s each on 16 vCPUs (AMD EPYC, Intel Xeon).", "single points in our DFT code, with searches for lower electronic states, by r²SCAN+rVV10, rev-vdW-DF2, RPBE, 6 runs (1 to 82 atoms): 75 to 3,194 s each on 16 vCPUs (AMD EPYC, AMD EPYC 9755, Intel Xeon).", "HSE06+rVV10 single point in our DFT code, started from r²SCAN+rVV10's, with searches for lower electronic states, 5 runs (1 to 82 atoms): 41 to 91 s each on one H100.", "single points in our DFT code, with searches for lower electronic states, by r²SCAN+rVV10 (81 atoms): 333 s on 16 vCPUs (Intel Xeon).", "HSE06+rVV10 single point in our DFT code, started from r²SCAN+rVV10's, with searches for lower electronic states (81 atoms): 54 s on one H200.", "r²SCAN+rVV10 relaxation of the solid metal in our DFT code (1 atoms): 9 s on 8 vCPUs (AMD EPYC)."]}